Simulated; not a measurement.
{"molecule": "CoCp(vtms)", "what": "How (cyclopentadienyl)(vinyltrimethylsilane)cobalt ionises, takes up an electron and breaks into ions, in the gas", "formula": "C10H17CoSi", "ligands": {"Cp": "cyclopentadienyl", "vtms": "vinyltrimethylsilane"}, "about": "Each species is calculated as one molecule in vacuum, in its lowest form found. Molecules are chosen to fill series, and some have never been made.", "series": ["The ions of MCp(vtms), in the gas", "The ions of CoCpL (L neutral), in the gas", "Ions by the loss of Cp from MCp(vtms), in the gas", "Ions by the loss of Cp from CoCpL (L neutral), in the gas", "Ions by the loss of vtms from MCp(vtms), in the gas", "Ions by the loss of L from CoCpL (L neutral), in the gas"], "method": {"program": "PySCF 2.15.1, with density fitting. Our own code converges most of its orbitals, by direct minimisation, moves the atoms, and does some of its sums in a faster order.", "structures": "Relaxed in ωB97X-D3(BJ) and def2-TZVP (def2-SVP on C and H past 12 atoms), with core potentials beyond Kr, and with diffuse s and p functions for an anion. Differences of its forces gave the harmonic vibrations. Hirshfeld's charges and spins rest on spherical, spin-restricted Hartree–Fock atoms in their ground configurations, with fractional fillings.", "search": "A neutral's shapes, conformers and spins were searched with the learned potential OrbMol-v2, and then with DFT. Each ion was relaxed in its likely spins, first in def2-SVP, from the neutral's structure, from forms that the potential proposed and, with up to 8 atoms, from stretched and bent ones. It's the lowest form that any start reached, even if its bonds changed. Other isomers weren't searched for, and may lie lower. For Co(vtms), a low form with other bonds that the search had passed over was then tried in ωB97M-V. Whatever its spin, such a further form is given only if, with the shared terms, it's over 0.05 eV below the first in ωB97M-V, and below it in another functional too.", "energies": "Differences of single points on those structures, with all electrons and scalar relativity (X2C), in x2c-TZVPPall with diffuse s, p and d functions (on H, x2c-TZVPall with a diffuse s). Each electronic state is the lowest found in ωB97X-D3(BJ), and the other methods start from it. Open shells are unrestricted, and so is a singlet where that was found to lower it. The main method is ωB97M-V, whose VV10 term is added after convergence, and B2GP-PLYP is a double hybrid. Each species has the spin that is lowest in ωB97M-V, unless all three other functionals put another lower. PBE0, and r²SCAN more so, tend to spread a hole or an extra electron too widely, which makes such ions too stable. An anion counts only if it holds its electron, in ωB97M-V and at its own structure, since the energy of one that doesn't depends on the basis.", "shared_terms": "Every method's value includes the same spin–orbit shift, from two-component X2C with Boettger's screening, in a split-valence basis, with 30% exact and 70% non-collinear Slater exchange, whose spin part is scaled where a transition metal's spin would otherwise change. In tests that scaling itself lowered a state by up to 0.14 eV (2% of an ionisation energy), and which states had it isn't recorded. The shift can also miss much of a degenerate level's lowering, which matters most in small radicals of heavy metals. Adiabatic values and thresholds are for 0 K, with the same unscaled zero-point energies. Vertical ones have none. An affinity is positive where the anion lies below the neutral.", "neutrals_whose_search_was_refined_in_PBE0-D3(BJ)_in_dft": ["CoCp(vtms)", "Cp", "CoCp", "SiMe3(vinyl)"]}, "checks_against_measurements": ["On 24 measured vertical ionisation energies of transition metals' compounds (d⁰ and d¹⁰ halides and oxides, metallocenes and two carbonyls), ωB97M-V is off by a mean of 0.22 eV (2.3%), which passes the limit of 5% that was set beforehand, as do its trends. It had no case like this one, so this counts as unchecked.", "On 23 measured adiabatic ionisation energies of transition metals' compounds (small oxides, carbonyls, Cp compounds and three monofluorides), ωB97M-V is off by a mean of 0.22 eV (2.9%), which passes the limit of 5% that was set beforehand, as do its trends. It had no case like this one, so this counts as unchecked.", "On 36 measured adiabatic electron affinities of transition metals' compounds (mostly oxides and carbonyls, with only two halides), ωB97M-V is off by a mean of 0.20 eV (9.8%), which passes the limit of 12% that was set beforehand, as do its trends. It had no case like this one, so this counts as unchecked.", "On 14 measured vertical detachment energies (two thirds of them of metal halides' closed-shell anions), ωB97M-V is off by a mean of 0.13 eV (2.7%), but that is too few to judge. It gave no value for 1 more. Its mean signed error is -2.0%, and its largest is 0.22 eV. Its differences between related molecules are 17% off, and 5 of the 5 that are clearly not zero have the right sign. The other methods' mean errors are PBE0-D3(BJ) 11.1% on 14, r²SCAN-D4 15.0% on 14, B2GP-PLYP-D3(BJ) 5.4% on 14, CCSD(T) 1.2% on 14.", "On 16 measured thresholds of dissociative ionisation (of halomethanes, three hydrides and three carbonyls), ωB97M-V is off by a mean of 0.25 eV (2.1%), which passes the limit of 3% that was set beforehand, as do its trends. It had no case like this one, so this counts as unchecked.", "Vertical affinities and the other thresholds have no check of their own."], "check_of_the_search": "120 of these molecules, of up to 25 atoms, were drawn at random and calculated again from other starts, with twice the search. Of 63 main-group ones, 59 kept their ionisation energies and adiabatic affinity within 0.05 eV (about 0.5% of an ionisation energy), and in 1 a value changed by over 0.2 eV or only one search found the ion. Of 57 with a transition metal, 54 kept their ionisation energies and adiabatic affinity within 0.05 eV (about 0.5% of an ionisation energy), and in none a value changed by over 0.2 eV or only one search found the ion.", "check_in_a_second_code": "Psi4 1.11 repeated ωB97M-V's single points for 56 small molecules drawn at random, from its own first guess and with no search for the electronic state. Of 99 adiabatic ionisation energies and affinities, 88 agree within 0.02 eV (about 0.2% of an ionisation energy, or 1% of an affinity), and 9 differ by over 0.1 eV. In 8 of those Psi4's total energies are the higher, as they would be if it stopped in a higher state. The median difference is 0.3 meV. ", "doubts": ["Some of these results are doubtful; see the notes after them."], "ionisation": {"vertical_ionisation_energy": {"eV": {"ωB97M-V": 7.16, "PBE0-D3(BJ)": 7.06, "r²SCAN-D4": 7.09, "B2GP-PLYP-D3(BJ)": 7.07}, "agreement": "They agree on its sign, and span 0.10 eV (1% of ωB97M-V's).", "of_which_eV": {"spin–orbit": 0.0}}, "adiabatic_ionisation_energy": {"eV": {"ωB97M-V": 6.46, "PBE0-D3(BJ)": 6.46, "r²SCAN-D4": 6.66, "B2GP-PLYP-D3(BJ)": 6.39}, "agreement": "They agree on its sign, and span 0.27 eV (4% of ωB97M-V's).", "of_which_eV": {"zero-point": -0.01, "spin–orbit": 0.0}}, "the_ion's_relaxation_from_the_neutral's_structure_in_ωB97M-V_eV": -0.69, "the_orbital_that_is_emptied_in_ωB97M-V": {"percent_on": {"Co 3d": 72, "C 2p": 24}, "rms_radius_Å": 1.4, "without_that_electron_it_is_a": "quartet"}}, "attachment": {"vertical_electron_affinity": {"eV": {"ωB97M-V": 0.37, "PBE0-D3(BJ)": 0.32, "r²SCAN-D4": 0.55, "B2GP-PLYP-D3(BJ)": 0.79}, "agreement": "They agree on its sign, and span 0.47 eV (127% of ωB97M-V's).", "of_which_eV": {"spin–orbit": 0.0}}, "adiabatic_electron_affinity": {"eV": {"ωB97M-V": 0.82, "PBE0-D3(BJ)": 0.77, "r²SCAN-D4": 1.07, "B2GP-PLYP-D3(BJ)": 1.36}, "agreement": "They agree on its sign, and span 0.59 eV (72% of ωB97M-V's).", "of_which_eV": {"zero-point": 0.12, "spin–orbit": 0.0}}, "anion's_vertical_detachment_energy": {"eV": {"ωB97M-V": 0.94, "PBE0-D3(BJ)": 0.89, "r²SCAN-D4": 1.11, "B2GP-PLYP-D3(BJ)": 1.46}, "agreement": "They agree on its sign, and span 0.57 eV (61% of ωB97M-V's).", "of_which_eV": {"spin–orbit": 0.0}}, "the_ion's_relaxation_from_the_neutral's_structure_in_ωB97M-V_eV": -0.33, "the_extra_electron's_orbital_in_the_relaxed_anion_in_ωB97M-V": {"percent_on": {"Co 3d": 91, "C 2p": 6}, "rms_radius_Å": 1.0, "without_that_electron_it_is_a": "triplet"}}, "breaking": {"a_threshold_is": "The least energy that an electron has to bring, for two parts at rest in their lowest forms. An ion can appear later than that, since no barrier or rate of breaking is calculated, and attachment happens only at the molecule's resonances, which aren't calculated either. A negative threshold means that the step gives out energy. To break a bond into neutrals or an ion pair, an electron usually has to excite the molecule first, which can take several eV more than the energy given. Only the breaks that are listed were calculated, and another, such as one within a ligand or the loss of H2 or HX, may need less.", "breaks": [{"parts": [{"species": "Co(vtms)", "name": "(vinyltrimethylsilane)cobalt", "spins": {"Co(vtms)": "doublet", "Co(vtms)⁺": "triplet", "Co(vtms)⁻": "triplet"}, "in_ωB97M-V_eV": {"adiabatic ionisation energy, to Co(vtms)⁺ (rearranged)": 5.4, "adiabatic electron affinity": 0.54}, "notes": ["Co(vtms)⁺ has 1 new Co–C contact at a bonding distance (2.30 Å).", "In the search's def2-SVP, the lowest form with the neutral's bonds is a quintet 1.7 eV higher, which may not be a minimum."]}, {"species": "Cp", "name": "cyclopentadienyl radical", "spins": {"Cp": "doublet", "Cp⁺": "triplet", "Cp⁻": "singlet"}, "in_ωB97M-V_eV": {"adiabatic ionisation energy": 8.32, "adiabatic electron affinity": 1.78}}], "thresholds": [{"bond dissociation energy at 0 K": "CoCp(vtms) → Co(vtms) + Cp", "eV": {"ωB97M-V": 4.06, "PBE0-D3(BJ)": 4.0, "r²SCAN-D4": 4.0, "B2GP-PLYP-D3(BJ)": 4.28}, "agreement": "They agree on its sign, and span 0.28 eV (7% of ωB97M-V's).", "of_which_eV": {"zero-point": -0.22, "spin–orbit": -0.04}}, {"dissociative ionisation": "e⁻ + CoCp(vtms) → Co(vtms)⁺ (rearranged) + Cp + 2 e⁻", "eV": {"ωB97M-V": 9.46, "PBE0-D3(BJ)": 9.47, "r²SCAN-D4": 9.69, "B2GP-PLYP-D3(BJ)": 9.1}, "agreement": "They agree on its sign, and span 0.59 eV (6% of ωB97M-V's).", "of_which_eV": {"zero-point": -0.2, "spin–orbit": 0.0}, "dissociation_energy_of_CoCp(vtms)⁺_into_these_in_ωB97M-V_eV": 3.0}, {"dissociative ionisation": "e⁻ + CoCp(vtms) → Co(vtms) + Cp⁺ + 2 e⁻", "eV": {"ωB97M-V": 12.38, "PBE0-D3(BJ)": 12.25, "r²SCAN-D4": 12.19, "B2GP-PLYP-D3(BJ)": 12.46}, "agreement": "They agree on its sign, and span 0.27 eV (2% of ωB97M-V's).", "of_which_eV": {"zero-point": -0.14, "spin–orbit": -0.04}, "dissociation_energy_of_CoCp(vtms)⁺_into_these_in_ωB97M-V_eV": 5.92}, {"dissociative attachment": "e⁻ + CoCp(vtms) → Co(vtms)⁻ + Cp", "eV": {"ωB97M-V": 3.52, "PBE0-D3(BJ)": 3.4, "r²SCAN-D4": 3.32, "B2GP-PLYP-D3(BJ)": 3.72}, "agreement": "They agree on its sign, and span 0.40 eV (11% of ωB97M-V's).", "of_which_eV": {"zero-point": -0.27, "spin–orbit": 0.0}, "dissociation_energy_of_CoCp(vtms)⁻_into_these_in_ωB97M-V_eV": 4.34}, {"dissociative attachment": "e⁻ + CoCp(vtms) → Co(vtms) + Cp⁻", "eV": {"ωB97M-V": 2.28, "PBE0-D3(BJ)": 2.27, "r²SCAN-D4": 2.31, "B2GP-PLYP-D3(BJ)": 2.44}, "agreement": "They agree on its sign, and span 0.17 eV (7% of ωB97M-V's).", "of_which_eV": {"zero-point": -0.22, "spin–orbit": -0.04}, "dissociation_energy_of_CoCp(vtms)⁻_into_these_in_ωB97M-V_eV": 3.1}, {"ion pair": "e⁻ + CoCp(vtms) → Co(vtms)⁺ (rearranged) + Cp⁻ + e⁻", "eV": {"ωB97M-V": 7.68, "PBE0-D3(BJ)": 7.74, "r²SCAN-D4": 8.01, "B2GP-PLYP-D3(BJ)": 7.27}, "agreement": "They agree on its sign, and span 0.74 eV (10% of ωB97M-V's).", "of_which_eV": {"zero-point": -0.2, "spin–orbit": 0.0}}]}, {"parts": [{"species": "CoCp", "name": "(cyclopentadienyl)cobalt", "spins": {"CoCp": "triplet", "CoCp⁺": "quartet", "CoCp⁻": "quartet"}, "in_ωB97M-V_eV": {"adiabatic ionisation energy": 6.74, "adiabatic electron affinity": 0.65}}, {"species": "SiMe3(vinyl)", "name": "vinyltrimethylsilane", "spins": {"SiMe3(vinyl)": "singlet", "SiMe3(vinyl)⁺": "doublet"}, "in_ωB97M-V_eV": {"adiabatic ionisation energy": 9.09}, "notes": ["No form of SiMe3(vinyl)⁻ was found that holds its electron and lies less than 1 eV above SiMe3(vinyl), in ωB97X-D3(BJ) and without zero-point energy."]}], "thresholds": [{"bond dissociation energy at 0 K": "CoCp(vtms) → CoCp + SiMe3(vinyl)", "eV": {"ωB97M-V": 1.87, "PBE0-D3(BJ)": 2.04, "r²SCAN-D4": 2.35, "B2GP-PLYP-D3(BJ)": 1.5}, "agreement": "They agree on its sign, and span 0.85 eV (45% of ωB97M-V's).", "of_which_eV": {"zero-point": -0.13, "spin–orbit": 0.0}}, {"dissociative ionisation": "e⁻ + CoCp(vtms) → CoCp⁺ + SiMe3(vinyl) + 2 e⁻", "eV": {"ωB97M-V": 8.6, "PBE0-D3(BJ)": 8.68, "r²SCAN-D4": 9.07, "B2GP-PLYP-D3(BJ)": 8.56}, "agreement": "They agree on its sign, and span 0.51 eV (6% of ωB97M-V's).", "of_which_eV": {"zero-point": -0.08, "spin–orbit": -0.01}, "dissociation_energy_of_CoCp(vtms)⁺_into_these_in_ωB97M-V_eV": 2.15}, {"dissociative ionisation": "e⁻ + CoCp(vtms) → CoCp + SiMe3(vinyl)⁺ + 2 e⁻", "eV": {"ωB97M-V": 10.95, "PBE0-D3(BJ)": 10.94, "r²SCAN-D4": 11.12, "B2GP-PLYP-D3(BJ)": 10.65}, "agreement": "They agree on its sign, and span 0.47 eV (4% of ωB97M-V's).", "of_which_eV": {"zero-point": -0.21, "spin–orbit": 0.0}, "dissociation_energy_of_CoCp(vtms)⁺_into_these_in_ωB97M-V_eV": 4.5}, {"dissociative attachment": "e⁻ + CoCp(vtms) → CoCp⁻ + SiMe3(vinyl)", "eV": {"ωB97M-V": 1.21, "PBE0-D3(BJ)": 1.23, "r²SCAN-D4": 1.35, "B2GP-PLYP-D3(BJ)": 0.72}, "agreement": "They agree on its sign, and span 0.63 eV (52% of ωB97M-V's).", "of_which_eV": {"zero-point": -0.19, "spin–orbit": 0.0}, "dissociation_energy_of_CoCp(vtms)⁻_into_these_in_ωB97M-V_eV": 2.03}, {"ion pair": "e⁻ + CoCp(vtms) → CoCp⁻ + SiMe3(vinyl)⁺ + e⁻", "eV": {"ωB97M-V": 10.3, "PBE0-D3(BJ)": 10.13, "r²SCAN-D4": 10.12, "B2GP-PLYP-D3(BJ)": 9.87}, "agreement": "They agree on its sign, and span 0.43 eV (4% of ωB97M-V's).", "of_which_eV": {"zero-point": -0.27, "spin–orbit": 0.0}}]}], "notes": ["In ωB97M-V the lowest dissociative ionisation here is e⁻ + CoCp(vtms) → CoCp⁺ + SiMe3(vinyl) + 2 e⁻, at 8.60 eV. It's the lowest in the other methods too.", "In ωB97M-V the lowest dissociative attachment here is e⁻ + CoCp(vtms) → CoCp⁻ + SiMe3(vinyl), at 1.21 eV. It's the lowest in the other methods too."]}, "structures": [{"species": "CoCp(vtms)", "spin": "triplet", "⟨S²⟩_in_ωB97M-V": 2.07, "spins_relaxed": ["singlet", "triplet"], "electronic_energies_of_other_low_spins_over_this_one_eV": {"singlet": {"ωB97M-V": 0.58, "PBE0-D3(BJ)": 0.53, "r²SCAN-D4": 0.36, "B2GP-PLYP-D3(BJ)": 0.35, "note": "This is a mixture of spins (⟨S²⟩ is 0.82 in ωB97M-V), so the pure singlet's gap may differ much. It's probably about twice as large."}}, "in_ωB97X-D3(BJ)": {"parts": [{"part": "Co", "count": 1, "Hirshfeld_charge_e": 0.21, "Hirshfeld_spin": 1.97}, {"part": "Cp", "count": 1, "distances_Å": {"Co–C": [2.156, 2.204, 2.216, 2.305, 2.316]}, "Hirshfeld_charge_e": -0.15, "Hirshfeld_spin": 0.13}, {"part": "vtms", "count": 1, "distances_Å": {"Co–C": [1.996, 2.011]}, "Hirshfeld_charge_e": -0.06, "Hirshfeld_spin": -0.1}], "angles_degrees": {"Cp–Co–vtms": [153]}, "zero_point_energy_eV": 6.562, "atoms_Å": "Co 0.000 0.000 0.000; C -1.337 -1.762 0.140; C 0.036 -2.138 0.275; C 0.685 -1.857 -0.968; C -0.287 -1.327 -1.863; C -1.533 -1.272 -1.181; H -2.108 -1.864 0.904; H 0.493 -2.603 1.149; H 1.733 -2.047 -1.201; H -0.103 -1.010 -2.890; H -2.475 -0.914 -1.596; C 0.748 1.789 -0.472; C -0.420 1.944 0.301; Si -2.063 2.508 -0.379; C -3.464 1.570 0.436; C -2.273 4.332 0.015; C -2.085 2.290 -2.239; H 1.742 1.870 -0.010; H 0.735 1.945 -1.557; H -0.268 2.088 1.383; H -3.409 1.672 1.532; H -3.429 0.497 0.197; H -4.440 1.966 0.111; H -2.259 4.507 1.104; H -1.462 4.928 -0.431; H -3.231 4.715 -0.374; H -3.076 2.552 -2.642; H -1.858 1.255 -2.534; H -1.346 2.951 -2.720"}}, {"species": "CoCp(vtms)⁺", "spin": "quartet", "⟨S²⟩_in_ωB97M-V": 3.76, "spins_relaxed": ["doublet", "quartet"], "electronic_energies_of_other_low_spins_over_this_one_eV": {"doublet": {"ωB97M-V": 0.01, "PBE0-D3(BJ)": 0.02, "r²SCAN-D4": -0.42, "B2GP-PLYP-D3(BJ)": -0.04}}, "starts_relaxed": {"by the learned potential": 60, "by DFT": 5}, "in_ωB97X-D3(BJ)": {"parts": [{"part": "Co", "count": 1, "Hirshfeld_charge_e": 0.4, "Hirshfeld_spin": 2.5}, {"part": "Cp", "count": 1, "distances_Å": {"Co–C": [2.135, 2.164, 2.187, 2.235, 2.256]}, "Hirshfeld_charge_e": 0.18, "Hirshfeld_spin": 0.4}, {"part": "vtms", "count": 1, "distances_Å": {"Co–C": [2.164, 2.327]}, "Hirshfeld_charge_e": 0.42, "Hirshfeld_spin": 0.09}], "angles_degrees": {"Cp–Co–vtms": [143]}, "zero_point_energy_eV": 6.551, "atoms_Å": "Co 0.000 0.000 0.000; C -1.346 -1.485 -0.817; C -0.411 -2.093 0.078; C 0.895 -1.937 -0.483; C 0.762 -1.245 -1.720; C -0.616 -0.959 -1.922; H -2.429 -1.452 -0.689; H -0.652 -2.615 1.005; H 1.827 -2.300 -0.048; H 1.579 -0.968 -2.388; H -1.042 -0.433 -2.778; C 0.942 1.997 -0.735; C 0.621 1.987 0.591; Si -1.078 2.439 1.330; C -1.585 0.891 2.267; C -0.861 3.882 2.472; C -2.245 2.757 -0.085; H 1.960 1.806 -1.095; H 0.209 2.289 -1.498; H 1.445 1.775 1.292; H -0.857 0.628 3.050; H -1.752 -0.004 1.636; H -2.553 1.068 2.764; H -0.133 3.661 3.268; H -0.514 4.772 1.925; H -1.821 4.132 2.952; H -3.252 2.974 0.306; H -2.341 1.889 -0.759; H -1.933 3.626 -0.685"}}, {"species": "CoCp(vtms)⁻", "spin": "doublet", "⟨S²⟩_in_ωB97M-V": 0.84, "spins_relaxed": ["doublet", "quartet"], "starts_relaxed": {"by the learned potential": 32, "by DFT": 4}, "in_ωB97X-D3(BJ)": {"parts": [{"part": "Co", "count": 1, "Hirshfeld_charge_e": 0.02, "Hirshfeld_spin": 1.12}, {"part": "Cp", "count": 1, "distances_Å": {"Co–C": [2.125, 2.131, 2.138, 2.139, 2.139]}, "Hirshfeld_charge_e": -0.47, "Hirshfeld_spin": 0.04}, {"part": "vtms", "count": 1, "distances_Å": {"Co–C": [1.953, 1.968]}, "Hirshfeld_charge_e": -0.56, "Hirshfeld_spin": -0.16}], "angles_degrees": {"Cp–Co–vtms": [175]}, "zero_point_energy_eV": 6.442, "atoms_Å": "Co 0.000 0.000 0.000; C -1.134 -1.740 0.478; C 0.258 -2.041 0.582; C 0.857 -1.817 -0.694; C -0.175 -1.408 -1.600; C -1.400 -1.359 -0.876; H -1.871 -1.816 1.279; H 0.779 -2.361 1.487; H 1.910 -1.956 -0.943; H -0.043 -1.168 -2.657; H -2.373 -1.075 -1.282; C 0.941 1.708 -0.102; C -0.303 1.830 0.658; Si -1.855 2.463 -0.052; C -3.365 1.602 0.687; C -2.141 4.316 0.290; C -1.911 2.298 -1.929; H 1.898 1.776 0.440; H 1.004 2.153 -1.108; H -0.223 1.878 1.756; H -3.348 1.687 1.787; H -3.353 0.530 0.437; H -4.308 2.046 0.324; H -2.175 4.510 1.376; H -1.313 4.914 -0.128; H -3.086 4.682 -0.151; H -2.864 2.685 -2.331; H -1.795 1.246 -2.229; H -1.089 2.870 -2.390"}}], "notes_on_the_results": {"doubts": ["In the reference determinant of B2GP-PLYP-D3(BJ), CoCp(vtms) is a mixture of spins (⟨S²⟩ is 2.50, against 2.00 for a pure triplet), which makes B2GP-PLYP-D3(BJ) less sure.", "The methods disagree on the spin of CoCp(vtms)⁺: the doublet is lower in r²SCAN-D4 and B2GP-PLYP-D3(BJ), by up to 0.42 eV. The relaxed CoCp(vtms)⁺ is taken as the quartet in every method.", "In the reference determinant of B2GP-PLYP-D3(BJ), CoCp(vtms)⁻ is a mixture of spins (⟨S²⟩ is 1.26, against 0.75 for a pure doublet), which makes B2GP-PLYP-D3(BJ) less sure.", "The methods disagree on the spin of Co(vtms): the quartet is lower in PBE0-D3(BJ) and B2GP-PLYP-D3(BJ), by up to 0.11 eV. The relaxed Co(vtms) is taken as the doublet in every method.", "The methods disagree on the form of Co(vtms): another is lower in B2GP-PLYP-D3(BJ), by up to 0.31 eV.", "In ωB97M-V, Co(vtms) is a mixture of spins (⟨S²⟩ is 1.45, against 0.75 for a pure doublet), and no energy is corrected for that.", "The methods disagree on the spin of Co(vtms)⁻: the singlet is lower in B2GP-PLYP-D3(BJ), by up to 0.36 eV. The relaxed Co(vtms)⁻ is taken as the triplet in every method.", "In ωB97M-V, Co(vtms)⁻ is a mixture of spins (⟨S²⟩ is 2.45, against 2.00 for a pure triplet), and no energy is corrected for that.", "CoCp⁻ keeps 1 imaginary mode, of up to 175i cm⁻¹, which pushing the atoms that way didn't remove.", "In ωB97M-V, CoCp(vtms)⁻ at the neutral's structure is a mixture of spins (⟨S²⟩ is 0.94, against 0.75 for a pure doublet), and no energy is corrected for that.", "In the reference determinant of B2GP-PLYP-D3(BJ), CoCp(vtms) at the anion's structure is a mixture of spins (⟨S²⟩ is 2.47, against 2.00 for a pure triplet), which makes B2GP-PLYP-D3(BJ) less sure."]}, "run_times": ["ωB97X-D3(BJ) relaxations of a neutral species, with its vibrations, and its single points in four functionals and with spin–orbit coupling, and its ions at that structure, its Hartree–Fock orbitals and its dipole in small fields, in PySCF (29 atoms): 5,856 s on 16 vCPUs (Intel Xeon).", "search over the ions' shapes, conformers and spins, with the learned potential OrbMol-v2, 5 runs (10 to 29 atoms): 28 to 327 s each on 4 vCPUs (AMD EPYC).", "ωB97X-D3(BJ) relaxations of a cation, with its vibrations, and its single points in four functionals and with spin–orbit coupling, in PySCF (29 atoms): 9,985 s on 16 vCPUs (Intel Xeon).", "ωB97X-D3(BJ) relaxations of an anion, with its vibrations, and its single points in four functionals and with spin–orbit coupling, in PySCF (29 atoms): 5,688 s on 16 vCPUs (AMD EPYC).", "search over shapes, conformers and spins, with the learned potential OrbMol-v2 (19 atoms): 138 s on 4 vCPUs (AMD EPYC).", "ωB97X-D3(BJ) relaxations of a neutral species, with its vibrations, and its single points in four functionals and with spin–orbit coupling, and its ions at that structure, its Hartree–Fock orbitals and its dipole in small fields, in PySCF, 4 runs (11 to 19 atoms): 507 to 3,972 s each on 8 vCPUs (AMD EPYC, Intel Xeon).", "ωB97X-D3(BJ) relaxations of a cation, with its vibrations, and its single points in four functionals and with spin–orbit coupling, in PySCF, 3 runs (11 to 19 atoms): 427 to 2,701 s each on 8 vCPUs (AMD EPYC, Intel Xeon).", "ωB97X-D3(BJ) relaxations of an anion, with its vibrations, and its single points in four functionals and with spin–orbit coupling, in PySCF, 2 runs (11 to 19 atoms): 4,052 to 4,412 s each on 8 vCPUs (AMD EPYC, Intel Xeon).", "ωB97X-D3(BJ) relaxations of a neutral species, with its vibrations, and its single points in four functionals and with spin–orbit coupling, and its ions at that structure, its Hartree–Fock orbitals and its dipole in small fields, in PySCF (10 atoms): 519 s on 4 vCPUs (AMD EPYC).", "ωB97X-D3(BJ) relaxations of a cation, with its vibrations, and its single points in four functionals and with spin–orbit coupling, in PySCF (10 atoms): 537 s on 4 vCPUs (AMD EPYC).", "ωB97X-D3(BJ) relaxations of an anion, with its vibrations, and its single points in four functionals and with spin–orbit coupling, in PySCF (10 atoms): 441 s on 4 vCPUs (AMD EPYC).", "ωB97X-D3(BJ) relaxations of an anion, in PySCF (18 atoms): 244 s on 8 vCPUs (AMD EPYC)."]}